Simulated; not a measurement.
{"formula": "AgMn2I6", "space_group": "P-31m", "property": "magnetic ground state among collinear orders", "method": {"name": "r²SCAN+U+rVV10 (U = 1.7 eV on Mn)", "program": "dft", "known_error": "On oxides and halides with a U in our tests, it told rightly whether a magnet has a net moment or is an antiferromagnet in 158 of 184, missed measured ordered moments by 0.3 μB on average, and gave an order to 10 of 11 that really have none. Its competing phases and elements may have used any of our builds. Put on one zero, their energies agreed within 0.13 meV per atom in nine of ten, but about one magnetic run in fifty ended in another state."}, "notes": ["The moments are spins alone, and a site's is that within a sphere whose radius is about 0.4 of its atom's shortest bond.", "The values with spin–orbit coupling rest on a further run, with no atom moved and the spins started along c. All the others leave it out.", "The polarisation is averaged over about 0.1 eV."], "caution": "Some of these results are doubtful; see the notes after them.", "values": {"magnetic_order": "ferromagnetic", "kind_of_order_is_decided_in_this_method": true, "net_moment_μB_per_formula_unit": 9.0, "magnetisation_T": 0.35, "site_moments_μB": {"Ag": -0.09, "Mn": 4.52, "I": -0.05}, "spin_polarisation_at_fermi_level_percent": 100, "whole_band_gap_of_the_insulating_spin_eV": 2.62, "with_spin_orbit": {"sizes_of_spin_moments_μB": {"Mn": 4.53}, "net_spin_moment_μB_per_formula_unit": 9.19}, "without_it_on_the_same_k_points": {"sizes_of_spin_moments_μB": {"Mn": 4.52}, "net_spin_moment_μB_per_formula_unit": 9.0}, "list_of_orders": [{"order": "parallel spins", "energy_meV_per_magnetic_atom": 0}, {"order": "spins opposed in none of the Mn–Mn pairs at 4.13 Å and half at 6.67 Å", "energy_meV_per_magnetic_atom": 27}, {"order": "spins opposed in all of the Mn–Mn pairs at 4.13 Å and none at 6.67 Å", "energy_meV_per_magnetic_atom": 37}, {"order": "spins opposed in 2/3 of the Mn–Mn pairs at 4.13 Å and none at 6.67 Å", "energy_meV_per_magnetic_atom": 37}]}, "structure": {"cell": {"a": 7.153, "c": 6.67}, "sites": [["Ag", "1a", 0, 0, 0], ["Mn", "2d", "1/3", "2/3", 0.5], ["I", "6k", 0.3435, 0, 0.2533]], "relaxed_in": "r²SCAN+U+rVV10 (U = 1.7 eV on Mn)", "starting_structure": "a calculated one from the Alexandria database"}, "ground_state": {"method": "r²SCAN+U+rVV10", "program": "dft", "energy_above_hull_meV_per_atom": 66}, "notes_on_the_results": {"notes": ["By their coarse meshes of k-points, the list's energies can be several meV off.", "This is the lowest state found from 13 collinear starts. The list's distances and energies, per Mn, are from rougher runs with fewer k-points, on the structure relaxed from parallel spins. With the two compared states relaxed and with the full k-points, the best other state of short period (spins opposed in 2/3 of the pairs at 4.13 Å and all at 6.67 Å) lies 33 meV per Mn higher. An order that turns over less often, as with two layers up and two down, or unevenly, as with one spin in four, lies closer to parallel spins, at +23 meV per Mn with the full k-points, but isn't counted as the best other state. The list leaves out further states, from +37 up.", "The electrons with a U may settle in several states, and this is the lowest that a search found in this cell.", "It is a half-metal, with its gap in the minority spin.", "The crystal comes out as a metal with its U, which suits insulators: a U favours moments, and an order of charges or orbitals that would open a gap can be missed.", "Spin–orbit coupling takes the ground state's density of states at the Fermi level from 0.53 to 0.64 per eV per atom."]}}